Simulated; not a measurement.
{"formula": "Pb4Zr3TiO12", "space_group": "I4mm", "property": "Seebeck coefficient against doping and temperature", "of": {"carriers": "electrons"}, "method": {"name": "Boltzmann equation at a constant relaxation time, on HSE06's bands with spin–orbit coupling, as our own script fitted them to its levels and r²SCAN's", "program": "The DFT code and BoltzTraP2 26.3.1"}, "notes": ["BoltzTraP2 interpolated the bands from 79 k-points that symmetry leaves distinct, and misses further points near the edges by about 2 meV.", "Each mass is that of one parabolic band with as many electrons and the same conductivity or Seebeck coefficient.", "The values without an axis are for grains of all orientations side by side.", "While one sign of carrier conducts, the coefficient depends on how the relaxation time changes with energy, and not on its length. The second set of values has scattering in proportion to the density of states, which in doped crystals missed measurements by more, nearly always falling short, and sometimes had the wrong sign.", "Doping only moves the Fermi level in the static crystal's bands, which is crude at 10²¹ per cm³. Phonon drag and polarons are left out, and whether the crystal can be so doped or so heated isn't calculated.", "The remaining notes are on the crystal's structure and ground state.", "The gap in r²SCAN is typically 20 to 30% too narrow, by our tests.", "With spin–orbit coupling a gap in r²SCAN is usually too narrow, so it needn't be nearer the real one than the gap without."], "caution": "Some of these results are doubtful; see the notes after them.", "structure": {"cell": {"a": 8.148, "c": 8.56}, "sites": [["Pb", "8c", 0.2385, 0.2385, 0], ["Zr", "2a", 0, 0, 0.2901], ["Zr", "4b", 0, 0.5, 0.2836], ["Ti", "2a", 0, 0, 0.774], ["O", "2a", 0, 0, 0.0598], ["O", "2a", 0, 0, 0.57], ["O", "4b", 0, 0.5, 0.0535], ["O", "8d", 0.2405, 0, 0.8204], ["O", "8d", 0.2511, 0, 0.3276]], "relaxed_in": "r²SCAN", "starting_structure": "an ordered model of a disordered alloy, made by putting other elements into a structure from the Materials Project or the Crystallography Open Database and relaxing it with the learned potential PET-OMat"}, "values": {"net_doping_per_cm3": [1e+18, 1e+19, 1e+20, 1e+21], "seebeck_coefficient_microvolt_per_K": {"300 K": [-360, -173, -49, null], "600 K": [-451, -257, -95, null], "900 K": [-506, -310, -136, null]}, "seebeck_coefficient_with_scattering_by_density_of_states_microvolt_per_K": {"300 K": [-316, -131, -28, null], "600 K": [-400, -209, -57, null], "900 K": [-451, -257, -87, null]}, "seebeck_coefficient_by_axis_microvolt_per_K": {"a": {"300 K": [-362, -174, -49, null], "600 K": [-451, -258, -94, null], "900 K": [-505, -309, -134, null]}, "c": {"300 K": [-357, -172, -50, null], "600 K": [-450, -257, -97, null], "900 K": [-507, -312, -139, null]}}, "conductivity_over_relaxation_time_1e18_per_ohm_m_s": {"300 K": [0.076, 0.76, 7.2, null], "600 K": [0.074, 0.74, 7.0, null], "900 K": [0.072, 0.71, 6.7, null]}, "conductivity_over_relaxation_time_by_axis_1e18_per_ohm_m_s": {"a": {"300 K": [0.065, 0.65, 6.2, null], "600 K": [0.063, 0.63, 6.0, null], "900 K": [0.061, 0.61, 5.7, null]}, "c": {"300 K": [0.1, 0.99, 9.3, null], "600 K": [0.096, 0.95, 9.0, null], "900 K": [0.093, 0.92, 8.8, null]}}, "fermi_level_above_the_conduction_band_bottom_eV": {"300 K": [-0.05, 0.03, 0.21, null], "600 K": [-0.14, -0.02, 0.19, null], "900 K": [-0.27, -0.08, 0.17, null]}, "conductivity_mass_in_electron_masses": {"300 K": [0.37, 0.37, 0.39, null], "600 K": [0.38, 0.38, 0.4, null], "900 K": [0.39, 0.4, 0.42, null]}, "seebeck_mass_in_electron_masses": {"300 K": [0.35, 0.35, 0.36, null], "600 K": [0.36, 0.36, 0.37, null], "900 K": [0.37, 0.37, 0.38, null]}, "highest_power_factor_over_relaxation_time_1e10_W_per_m_K2_s": {"300 K": 2.4, "600 K": 6.8, "900 K": 13}, "doping_at_that_power_factor_per_cm3": {"300 K": 2e+19, "600 K": 5e+19, "900 K": 3e+20}, "seebeck_coefficient_at_that_power_factor_microvolt_per_K": {"300 K": -122, "600 K": -135, "900 K": -83}, "with_a_coefficient_of_at_least_100_microvolt_per_K": {"highest_power_factor_over_relaxation_time_1e10_W_per_m_K2_s": {"900 K": 13}, "doping_at_that_power_factor_per_cm3": {"900 K": 2e+20}, "seebeck_coefficient_at_that_power_factor_microvolt_per_K": {"900 K": -101}}, "gap_of_these_bands_eV": 3.02}, "ground_state": {"method": "r²SCAN", "program": "dft", "energy_above_hull_meV_per_atom": 40, "magnetic_order": "none"}, "notes_on_the_results": {"notes": ["The bands are r²SCAN's, corrected by a fit to HSE06's own levels at 35 k-points. Near the edges the fit misses a point that is left out of it by about 5 meV, on average.", "The bands have a gap of 3.02 eV, against a gap of 2.45 eV in r²SCAN with spin–orbit coupling.", "Within 0.3 eV of their bottom, the conduction bands have minima at the zone-boundary point k = (0, 0, 1) (one valley). Here k is in the reciprocal axes of the conventional cell. Valleys with a barrier of under 15 meV between them count as one.", "A null Seebeck coefficient at one doping is where the Fermi level would lie over 0.5 eV beyond the gap, which wasn't calculated.", "The highest power factor is sought among the dopings of 10¹⁷ to 10²¹ per cm³ that give the coefficient the carriers' own sign, and leave the Fermi level within 0.5 eV of the gap. At 900 K its coefficient is under 100 μV/K in size, so the carriers' own conduction of heat would leave a poor thermoelectric.", "The remaining notes are on the crystal's structure and ground state.", "Another structure of this formula, one from the Materials Project in space group Pm, lies 9 meV per atom below the crystal."], "on_the_method": {"known_error": "In our only tests with gaps over 1 eV in r²SCAN, on three oxides and TiCoSb, whose gaps reach 2.2 eV, it fell short of all 14 measured coefficients, typically by a third."}}, "run_times": {"this_property": ["r²SCAN+SOC single point with band energies, 5 runs (20 atoms, 32 k-points): from 18 s (bands at 5 k-points) to 48 s (bands at 43 k-points) on 16 vCPUs (AMD EPYC), summing to 2.6 min.", "Gaussian-process model of a hybrid's correction to the bands, 3 runs: 1 to 3 s each on 4 vCPUs (AMD EPYC), summing to 6 s.", "HSE06+SOC single point with band energies, 3 runs (20 atoms, 16 k-points, light settings): from 98 s (bands at 9 k-points) to 3.1 min (bands at 12 k-points) on 32 vCPUs (AMD EPYC), summing to 7.5 min.", "BoltzTraP2, band interpolation and Boltzmann transport (20 atoms, 20 bands, 79 irreducible k-points): 6 s on 4 vCPUs (AMD EPYC).", "BoltzTraP2, band interpolation and search for valleys (20 atoms, 20 bands, 79 irreducible k-points): 2 s on 4 vCPUs (AMD EPYC).", "Together these used 4.7 vCPU-hours."]}}